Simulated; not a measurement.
{"formula": "Ba7Ca2", "space_group": "P-31m", "property": "orbital make-up of the electronic states", "method": {"name": "r²SCAN, with Löwdin's projections of the states", "program": "our DFT code", "known_error": "In our tests on 61 crystals, our DFT code and VASP agreed within 0.05 eV on a centre and 1 point on a share nine times in ten, but another choice of orbitals often changes a share by 10 to 60% of itself, and typically moves a centre by 0.1 eV, or by 0.3 for an early metal's d and 0.7 for a metal's p."}, "notes": ["Our DFT code projects the states on free atoms' orbitals, made orthogonal by Löwdin's method, and our own script averages over energy, so counts and shares are approximate.", "A shell's centre is the mean energy of the middle 80% of its filled states, over all its element's atoms, and its marks are the means around their 10% and 90% points. Its count includes its share of the bonds, so a formally empty shell has one too.", "Energies are from the Fermi level, and states are counted down to −17 eV. A shell may have gaps between its marks, so its centre is a mean and needn't be a level. Weight in a distant band can pull a mark far out, and the centre too.", "Densities of states are of both spins, and are converged to about 5%, except beside narrow peaks and in dips. Those at the Fermi level are averaged over about 0.1 eV, so beside a steep edge they take in its tail.", "The rest of the states lies in shells that aren't named, such as most elements' outer s, or in no orbital, as between the atoms. Most metals' empty p shells aren't projected on, so their neighbours' counts and shares take in part of that weight.", "The empty d shells of Ba and Ca are projected on for the shares, and not for the counts.", "The d shells of Ba and Ca are wide enough to take in part of the neighbours' states, so their weight at the Fermi level can be too high.", "These states are calculated without spin–orbit coupling, which would split Ba 5p."], "caution": "The crystal's structure or ground state is in some doubt; see the notes after the results.", "structure": {"cell": {"a": 7.749, "c": 10.849}, "sites": [["Ba", "1a", 0, 0, 0], ["Ba", "6k", 0.3375, 0, 0.3207], ["Ca", "2c", "1/3", "2/3", 0]], "relaxed_in": "r²SCAN", "starting_structure": "a calculated one from the Alexandria database"}, "values": {"filled_shells": {"Ba 5p": {"electrons_per_atom": 6.0, "centre_eV": -14.64, "lower_mark_eV": -14.8, "upper_mark_eV": -14.5}}, "states_at_the_fermi_level_per_eV_per_atom": 0.78, "mean_states_per_eV_per_atom_in_ranges_from_the_fermi_level": {"−1.5 to 0 eV": 1.06, "−0.3 to 0 eV": 1.33, "0 to 0.3 eV": 0.9, "0 to 1.5 eV": 1.79}, "shares_at_the_fermi_level_percent": {"Ba 5d": 77, "Ca 3d": 9, "the rest": 15}, "states_at_the_fermi_level_per_eV_per_atom_of_its_element": {"Ba 5d": 0.77, "Ca 3d": 0.3}}, "ground_state": {"method": "r²SCAN", "program": "our DFT code", "energy_above_hull_meV_per_atom": 5, "magnetic_order": "ferrimagnetic", "kind_of_order_is_decided_in_this_method": false}, "notes_on_the_results": {"notes": ["Within 1.5 eV of the Fermi level the density of states, per eV and atom and averaged over about 0.1 eV, is highest (2.57) at +1.30 eV. Within 1.5 eV of the Fermi level it is lowest (0.45) at the lower end of that range.", "The remaining notes are on the crystal's structure and ground state.", "The magnetic order is undecided, since a rougher run with opposed spins, which are slight within the atomic spheres, ended near or below parallel spins and wasn't followed up. DFT often gives a metal weak moments that the real one lacks, so this one's may not be real.", "In its magnetic order, a distortion shifts atoms by up to 0.03 Å, which is averaged out in the structure that is given."]}, "run_times": {"this_property": ["Our DFT code, r²SCAN single point with density of states, 4 runs (9 atoms, 600-point k-mesh for the density of states, spin-polarised): from 8.4 min (144 k-points) to 12 min (320 k-points) on 16 vCPUs (AMD EPYC), summing to 39 min.", "Of these, the runs added for the analysis of the shells (methods run: r²SCAN) used 5.0 vCPU-hours.", "Of these, the runs added for the analysis of the Fermi level (methods run: r²SCAN) used 5.3 vCPU-hours.", "A calculation may also rest on runs that weren't added for it."]}}